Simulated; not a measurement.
{"formula": "Zn3BeTe4", "space_group": "P-43m", "property": "point defect", "of": {"defect": "Al on Zn's site"}, "method": {"name": "HSE06 supercell at one k-point, with the atoms held where r²SCAN+rVV10 left them after a search in PBEsol, and corrected for its size", "program": "VASP 6.6.1, with our DFT code for the band gap and the permittivities, and pydefect 0.10.1 for the correction"}, "notes": ["Charges from +1 to −1 were calculated, in a supercell of 48 atoms whose images lie 10.3 Å apart. There, at one mean-value k-point, away from Γ, VASP relaxed eleven defect structures with PBEsol, and then, with r²SCAN+rVV10, the best at each charge that the defect held. A relaxation stops, often at its first step in the second functional, once it is predicted to gain under 4 meV more in the first or 8 meV in the second, and that gain is counted. One that runs out of steps may have up to 50 meV left. The size correction (after Kumagai and Oba) uses a static permittivity of 9.8.", "Only the nearest neighbours are listed, so longer bonds may be left out.", "The remaining notes are on the crystal's structure and ground state.", "The gap in r²SCAN+rVV10 is typically 20 to 30% too narrow, by our tests.", "With spin–orbit coupling a gap in r²SCAN+rVV10 is usually too narrow, so it needn't be nearer the real one than the gap without."], "caution": "Some of these results are doubtful; see the notes after them.", "structure": {"cell": {"a": 5.972}, "sites": [["Zn", "3c", 0, 0.5, 0.5], ["Be", "1a", 0, 0, 0], ["Te", "4e", 0.2393, 0.2393, 0.2393]], "relaxed_in": "r²SCAN+rVV10", "starting_structure": "a calculated one, made by putting other elements into a structure from the Materials Project or the Crystallography Open Database and relaxing it with the learned potential PET-OMat"}, "values": {"host_band_gap_eV": 2.78, "stable_charges": [1, -1], "transition_levels": [{"charges": "+1/-1", "above_valence_band_eV": 2.34, "below_conduction_band_eV": 0.44}]}, "ground_state": {"method": "r²SCAN+rVV10", "program": "our DFT code", "energy_above_hull_meV_per_atom": 12, "magnetic_order": "none"}, "notes_on_the_results": {"notes": ["VASP then ran HSE06 on three of the defect's structures and on the perfect cell, with the atoms held. Those are the states that were stable in r²SCAN or might become so, and the hybrid hasn't tested any other charge. The valence-band top is the perfect cell's highest level, moved by r²SCAN's step from its k-point to the true top, and the gap of 2.8 eV is HSE06's by our DFT code. These values leave out spin–orbit coupling, which narrows the ground state's gap by 0.28 eV.", "As the Fermi level rises through the gap, the defect's charge goes from +1 to −1. (+1/−1) lies 2.34 eV above the valence-band top and 0.44 eV below the conduction-band bottom. It takes more than one electron at once (negative U), and there the charge 0 lies 0.16 eV higher.", "Counting from the valence-band top, the study from r²SCAN+rVV10's energies, in the same gap, has (+1/−1) at 2.30 eV.", "At a charge of +1, it has 4 Te at 2.64 Å, where Zn had 4 Te at 2.63 Å. At a charge of −1, it has 3 Te at 2.72 to 2.77 Å, 2 Zn at 2.77 to 2.81 Å and 1 Be at 3.17 Å, where Zn had 4 Te at 2.63 Å (of which 1 Te is now 4.19 Å away), and lies 1.8 Å off the site.", "HSE06 often makes so wide a gap too narrow, by a few tenths of an eV or, in the widest, by over 2 eV, so levels may lie further from one edge or both than is given, and one just inside the true gap may be missed."], "on_the_method": {"known_error": "Twenty donors' levels were 0.13 eV from measured ones on average, but the eight deeper than 0.1 eV were 0.3 off and the worst 1.2."}}, "run_times": {"this_property": ["Our DFT code, r²SCAN single point, 2 runs (8 atoms): 6 s (54 k-points) and 8 s (256 k-points) on 4 vCPUs (AMD EPYC).", "Our DFT code, r²SCAN single point with band energies, 2 runs (8 atoms, 54 k-points): 5 s (bands at 4 k-points) and 8 s (bands at 19 k-points) on 4 vCPUs (AMD EPYC).", "Our DFT code, HSE06 single point (8 atoms, 54 k-points): 18 s on 16 vCPUs (AMD EPYC).", "Our DFT code, r²SCAN single point with band energies (8 atoms, 5×5×5 k-mesh, bands at 4 k-points): 9 s on 4 vCPUs (AMD EPYC).", "Our DFT code, r²SCAN DFPT Γ-point phonons, permittivity and Born charges with their ground state (8 atoms, 5×5×5 k-mesh, further k-points of its own for the field's response): 93 s on 4 vCPUs (Intel Xeon Platinum 8124M).", "pydefect, finite-size charge corrections, 12 runs: 2 to 3 s each on 4 vCPUs (Intel Xeon), summing to 25 s.", "Its runs, timed or not, include those on the perfect crystal, and the semilocal search for the defect's structures."]}}